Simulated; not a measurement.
{"formula": "Ni2ZrSn", "space_group": "Fm-3m", "property": "relaxed structure and ground state", "method": {"name": "AM05", "program": "VASP 6.6.1", "in_general": "The crystal is relaxed with density functional theory in VASP, a plane-wave PAW code, using AM05, a GGA functional, with spin. DFT starts from a learned potential's guess (PET-MAD or PET-OMat) where that lies near the starting structure, and from the starting structure too where the guess goes far. A few collinear magnetic orders are tried wherever a moment survives, and the relaxation keeps the starting symmetry unless such an order lowers it. All this is at 0 K, for perfectly ordered crystals, without zero-point energy, spin–orbit coupling, a Hubbard U or long-range dispersion forces. VASP gives the energies, forces and stresses, and our own optimiser moves the atoms and the cell, with the stress corrected for the finite cutoff."}, "structure": {"cell": {"a": 6.222}, "sites": [["Ni", "8c", 0.25, 0.25, 0.25], ["Zr", "4a", 0, 0, 0], ["Sn", "4b", 0.5, 0.5, 0.5]], "relaxed_in": "AM05", "starting_structure": "a measured one from the Crystallography Open Database", "before_relaxation": {"space_group": "Fm-3m", "cell": {"a": 6.276}, "sites": [["Ni", "8c", 0.25, 0.25, 0.25], ["Zr", "4a", 0, 0, 0], ["Sn", "4b", 0.5, 0.5, 0.5]]}}, "values": {"volume_Å3_per_atom": 15.05, "density_g_per_cm3": 9.03, "band_gap_eV": 0.0, "magnetic_order": "none"}, "measured": ["Measured at an unlisted temperature: a = 6.276 Å (Journal of Magnetism and Magnetic Materials 30, 374, 1983; COD 1539558). The relaxed volume is 2.6% smaller."], "notes_on_the_results": {"notes": ["Relaxed Ni₂ZrSn: space group Fm-3m, 4 atoms in the primitive cell, 15.05 Å³ per atom, 9.03 g/cm³", "Neighbours: Ni has 4 Zr at 2.69 Å, 4 Sn at 2.69 Å and 6 Ni at 3.11 Å. Zr has 8 Ni at 2.69 Å and 6 Sn at 3.11 Å. Sn has 8 Ni at 2.69 Å and 6 Zr at 3.11 Å.", "Elemental Zr couldn't be calculated in AM05, so there is no formation energy.", "Magnetism: no moments. No lower state came from starting with parallel spins.", "Band gap (AM05): none, so it is a metal. The density of states at the Fermi level, averaged over about 0.1 eV, is 0.53 per eV per atom."]}, "run_times": {"this_calculation": ["VASP, AM05 single point, 3 runs (4 atoms, light settings): from 14 s (4×4×4 k-mesh, spin-polarised) to 23 s (7×7×7 k-mesh, spin-polarised) on 16 vCPUs (Intel Xeon), summing to 52 s.", "The learned potential PET-OMat, finite-difference Hessian to precondition DFT's relaxation, 2 runs (4 atoms): 10 to 12 s each on 4 vCPUs (Intel Xeon).", "VASP, AM05 relaxation, 2 runs (4 atoms): 1.7 min (12×12×12 k-mesh, 5 steps) and 2.4 min (7×7×7 k-mesh, 7 steps) on 16 vCPUs.", "VASP, AM05 single point with band energies (4 atoms, 9×9×9 k-mesh, bands at 72 k-points): 26 s on 16 vCPUs (Intel Xeon).", "Together these used 87 vCPU-minutes."]}}